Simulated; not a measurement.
{"formula": "NiPt12Zn3", "space_group": "P4/mmm", "property": "relaxed structure and formation energy", "method": {"name": "r²SCAN", "program": "our DFT code", "known_error": "On magnetic metals in our tests, it missed measured formation enthalpies by 0.08 eV per atom and volumes by 2% on average. Its competing phases and elements may have used any of our builds. Put on one zero, their energies agreed within 0.13 meV per atom in nine of ten, but about one magnetic run in fifty ended in another state."}, "notes": ["A learned potential took the relaxation's first steps, and DFT finished it. No distortion of lower symmetry was looked for, except any that an order of spins or orbitals brings, so the crystal may be unstable against one.", "The values with spin–orbit coupling rest on a further run, with no atom moved and the spins started along c. All the others leave it out. In our tests on six compounds, our DFT code and VASP differed by 0.01 eV per atom on average in the coupling's effect on the formation energy.", "The hull is built from a list of measured and predicted phases of these elements, in the same method. Most of those were relaxed by a learned potential and then loosely by DFT, which in a few left the potential's cell as it was.", "In our tests the cohesive energies of 22 transition metals missed by 0.4 eV per atom on average, and a compound carries its elements' errors in proportion.", "The states at the Fermi level are averaged over about 0.1 eV.", "A label such as Pt1 counts that element's sites, in the structure's order.", "The formation energy is relative to ferromagnetic fcc Ni, fcc Pt and hcp Zn.", "Our list of phases has no other structure of this formula, so none was compared.", "r²SCAN can give a metal moments that are too large, or that the real one lacks, and can choose the wrong order."], "structure": {"cell": {"a": 3.886, "c": 15.519}, "sites": [["Ni", "1a", 0, 0, 0], ["Pt", "1c", 0.5, 0.5, 0], ["Pt", "1d", 0.5, 0.5, 0.5], ["Pt", "2h", 0.5, 0.5, 0.2481], ["Pt", "4i", 0, 0.5, 0.1225], ["Pt", "4i", 0, 0.5, 0.3742], ["Zn", "1b", 0, 0, 0.5], ["Zn", "2g", 0, 0, 0.2495]], "relaxed_in": "r²SCAN", "before_relaxation": {"source": "a calculated one from the Alexandria database", "space_group": "P4/mmm", "cell": {"a": 3.915, "c": 15.725}, "sites": [["Ni", "1a", 0, 0, 0], ["Pt", "1c", 0.5, 0.5, 0], ["Pt", "1d", 0.5, 0.5, 0.5], ["Pt", "2h", 0.5, 0.5, 0.2482], ["Pt", "4i", 0, 0.5, 0.1226], ["Pt", "4i", 0, 0.5, 0.3741], ["Zn", "1b", 0, 0, 0.5], ["Zn", "2g", 0, 0, 0.2489]]}}, "values": {"formation_energy_eV_per_atom": -0.299, "energy_above_hull_meV_per_atom": 2, "cohesive_energy_eV_per_atom": 5.13, "band_gap_eV": 0.0, "states_at_fermi_level_per_eV_per_atom": 0.86, "unenhanced_sommerfeld_coefficient_mJ_per_K2_per_mol_of_atoms": 2.02, "density_g_per_cm3": 18.39, "volume_Å3_per_atom": 14.65, "magnetic_order": "antiferromagnetic", "kind_of_order_is_decided_in_this_method": true, "net_moment_μB_per_formula_unit": 0.0, "formation_energy_with_spin_orbit_eV_per_atom": -0.279, "band_gap_with_spin_orbit_eV": 0.0, "states_at_fermi_level_with_spin_orbit_per_eV_per_atom": 0.93, "dimensions_of_bonding": 3, "is_polar": false, "nearest_neighbours_Å": {"Ni–Pt": 2.72, "Pt–Pt": 2.72, "Pt–Zn": 2.74}, "neighbours": {"Ni": "12 Pt (8 at 2.72 and 4 at 2.75 Å) [cuboctahedron]", "Pt1": "8 Pt at 2.72 Å and 4 Ni at 2.75 Å [cuboctahedron]", "Pt2, Pt3 and Pt5": "4 Zn at 2.74 to 2.75 Å and 8 Pt at 2.75 to 2.76 Å [cuboctahedron]", "Pt4": "2 Ni at 2.72 Å, 8 Pt (2 at 2.72 and 6 at 2.75 Å) and 2 Zn at 2.77 Å [cuboctahedron]", "Zn1 and Zn2": "12 Pt at 2.74 to 2.77 Å [cuboctahedron]"}, "shortest_distances_of_other_pairs_Å": {"Ni–Zn": 3.87, "Ni–Ni": 3.89, "Zn–Zn": 3.89}, "lowest_mixture_of_other_formulas": [{"formula": "Pt3Zn", "space_group": "Pm-3m", "share_of_atoms": 0.625, "formation_energy_eV_per_atom": -0.364, "structure_is_from": "the Materials Project"}, {"formula": "NiPt2", "space_group": "I4/mmm", "share_of_atoms": 0.188, "formation_energy_eV_per_atom": -0.125, "structure_is_from": "Alexandria"}, {"formula": "Pt5Zn", "space_group": "Cmmm", "share_of_atoms": 0.188, "formation_energy_eV_per_atom": -0.267, "structure_is_from": "Alexandria"}], "energy_above_that_mixture_meV_per_atom": 2}, "notes_on_the_results": {"notes": ["The relaxed crystal is itself among the listed phases, one from Alexandria."]}, "run_times": {"relaxation_and_ground_state": ["The learned potential PET-OMat, first guess at the structure, which DFT may not use (16 atoms): 10 s on 4 vCPUs (AMD EPYC).", "Our DFT code, r²SCAN single point, 3 runs (16 atoms, spin-polarised): from 51 s (32 k-points) to 2.0 min (200 k-points, light settings) on 4 vCPUs (Intel Xeon), summing to 4.5 min.", "Our DFT code, r²SCAN single point, 2 runs (spin-polarised): 2.2 min (32 atoms, 98 k-points, light settings) and 2.7 min (16 atoms, 864 k-points) on 16 vCPUs (Intel Xeon).", "Our DFT code, r²SCAN relaxation (16 atoms, 196 k-points, spin-polarised, 6 steps): 3.4 min on 16 vCPUs (Intel Xeon).", "Our DFT code, r²SCAN single point (16 atoms, 196 k-points, light settings): 20 s on 4 vCPUs (Intel Xeon).", "Our DFT code, r²SCAN single point, 6 runs (spin-polarised): from 34 s (32 atoms, 100 k-points, light settings) to 1.9 min (32 atoms, 128 k-points, light settings) on 16 vCPUs, summing to 6.4 min.", "Our DFT code, r²SCAN relaxation (32 atoms, 400 k-points, spin-polarised, 4 steps): 2.9 min on 16 vCPUs (Intel Xeon).", "Our DFT code, r²SCAN single point with band energies (32 atoms, 400 k-points, bands at 65 k-points, spin-polarised): 2.9 min on 16 vCPUs (Intel Xeon).", "Our DFT code, r²SCAN single point with density of states (32 atoms, 49 k-points, 392-point k-mesh for the density of states, spin-polarised): 72 s on 16 vCPUs (Intel Xeon).", "Our DFT code, r²SCAN+SOC single point with density of states (32 atoms, 49 k-points, 392-point k-mesh for the density of states): 2.8 min on 16 vCPUs (Intel Xeon).", "Together these used 6.9 vCPU-hours."]}}